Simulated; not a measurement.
{"stack_from_the_bottom_up": "Ir(111) | 2 atomic planes of Ru(0001) | Ir(111)", "subject": "The electrical resistance and the adhesion of a thin crystalline layer between two conductors, as at the floor of a via in a chip's wiring.", "series": ["Conductors on both sides of 2 atomic planes of Ru(0001) (what changes is the conductor, and with it the match of the lattices)", "Films of Ru(0001) between two crystals of Ir(111) (what changes is the film's thickness)"], "method": {"structure": "Plane-wave PAW r²SCAN in our DFT code, at 0 K, with a smooth cutoff centred on 570 eV and no spin–orbit coupling. The slab has 48 atoms and 26 Å², with vacuum beyond it and a dipole correction. Its crystals share one plane lattice, at which each bulk was relaxed along the normal. Each lead's outer planes keep that bulk's spacing, and the upper ones move as one block. The rest was relaxed with 28 k-points in the plane and 0.2 eV of Gaussian smearing, without spin.", "search": "The learned potentials PET-MAD-XS and PET-MAD proposed forms, in 360 relaxations and short anneals. Those varied each crystal's translation and twin, and the number of each lead's atoms at its face (by whole formula units), which come from or go to its bulk. 2 of 2 independent searches ended within 0.01 J/m² of PET-MAD's lowest. r²SCAN relaxed 6 forms, and the lowest that kept both leads' crystals whole is given. The faces, their terminations and orientation, and the repeat were chosen, and not searched. The interfaces were kept sharp, so mixing and reaction weren't tried.", "resistance": "Landauer transmission at zero bias between two semi-infinite perfect crystals, from plane-wave PAW DFT in our DFT code, in r²SCAN, PBEsol, LAK (the meta-GGA of Lebeda, Aschebrock and Kümmel) and PBEsol+SOC (with spin–orbit coupling), all on one structure. The junction's potential comes from a slab of 88 atoms, with about 15 Å or more of each crystal, k-points that span 38 Å or more, a Gaussian smearing of 0.1 eV and no search for lower electronic states. Each crystal's potential comes from a bulk run of its own. The plane waves fade out smoothly around 570 eV in r²SCAN, 360 eV in PBEsol, 570 eV in LAK and 360 eV in PBEsol+SOC. The conductance per area, G, is averaged over the electrons' energies at 300 K, with the atoms at rest, and is summed over 1,488 inequivalent k-points in r²SCAN, which the program refined. With G₁ and G₂ the perfect crystals' ballistic conductances, the specific resistance is 1/G − (1/G₁ + 1/G₂)/2, a formula that takes the arriving electrons' directions to be randomised. 1 fΩ m² is 10⁻¹⁵ Ω m².", "adhesion": "The work of adhesion parts two materials. A bare lead is left with a perfect, pure face, for which any atoms come from or go to its bulk, and a film stays on its other side. The stack has the same layers from both ends, so only its upper side was parted. Each half keeps the stack's plane lattice, and was shaken and relaxed by r²SCAN, with no search for reconstructions. The energies are single points with 66 k-points and 0.15 eV of smearing, extrapolated to none, each with a search for lower electronic states, which tries other magnetic orders in r²SCAN only. PBEsol and RPBE use r²SCAN's structures, scaled evenly to their own mean volume of the two leads."}, "checks_and_errors": {"resistance": "This method missed its lab check. On sharp joins of 27 pairs of elemental metals, the main method differed from the resistances measured in cold, mostly sputtered multilayers by a factor of 1.8 on average, with 16 too high, and several off by over threefold. A magnet counted by a quarter of the sum of its two spins' resistances. Without the 4 pairs that mix most in those samples the mean factor was 1.6. Where two pairs' measurements differ by over 75%, it ordered them rightly 83% of the time. Through a layer of h-BN it was many orders of magnitude under the one measurement, whose transferred sheet may not have been in clean contact. We found no usable measurement for a conducting liner, a residue or a compound's join. As a second code, SIESTA with TBtrans repeated 88 of our smaller junctions in PBEsol, on the same structures and by the same formula. Of those, 53 had a liner or residue, and 81 were drawn at random. It gave no result on 2 more. It hadn't finished 2 more. Our DFT code's whole resistance differed from SIESTA's by a median 1.9%, and by at most 17%.", "adhesion": "Works of adhesion missed our lab check, on 12 similar pairs, nearly all with Cu. Clean cells at 0 K differed from the measurements, most of which were made hot, by 99% of their size on average (10 too high).", "our_tests_of_these_stacks": "In 12 stacks, longer leads with refined k-points moved the resistance by under 4%, but by 9% through graphene. In eight, denser k-points moved the work by under 1%. Relaxing 4 Å more of each lead moved the work by up to 3%, and the resistance by up to 4% in six joins and by 5, 9 and 21% through three crystalline films. In 11 such stacks drawn at random, a search of twice the effort from another seed found a form over 0.01 J/m² lower once, by 0.08 J/m². The match matters more: Mo(001) | TiN(001) | Mo(001) had about three times the resistance and twice the adhesion with Mo[100] along TiN[110], atom for atom, as with their cube axes aligned, at 8:9 cells.", "limits": "The film has no vacancies or grain boundaries, and its atoms are at rest, so it lacks a real film's own resistivity, and its resistance needn't rise with its thickness. A real liner is often amorphous, off its formula or oxidised. A small repeat has no widely spaced misfit dislocations, and fixes the crystals' orientation and strain."}, "layers_in_r²SCAN": {"lower Ir": {"crystal": "fcc", "surface_cells": 4, "principal_strains_in_the_plane_percent": [-0.2, -0.2], "strain_along_the_normal_percent": 0.1}, "Ru": {"crystal": "hcp", "surface_cells": 4, "principal_strains_in_the_plane_percent": [0.4, 0.4], "height_from_its_lowest_atom_to_its_highest_A": 2.09, "mean_and_largest_distance_of_an_atom_from_its_crystal's_site_A": [0.02, 0.02], "least_angle_between_its_closest_rows_and_those_of_the_crystal_below_deg": 0}, "upper Ir": {"crystal": "fcc", "surface_cells": 4, "principal_strains_in_the_plane_percent": [-0.2, -0.2], "strain_along_the_normal_percent": 0.1, "least_angle_between_its_closest_rows_and_those_of_the_crystal_below_deg": 0, "orientation": "the lower lead's"}, "atoms_added_to_the_lower_and_the_upper_lead's_perfect_face": [0, 0]}, "resistance": {"by_method": {"r²SCAN": {"specific_resistance_fOhm_m2": 0.298, "conductance_per_fOhm_m2": 1.214, "perfect_crystal's_ballistic_conductance_per_fOhm_m2": 1.9, "percent_of_channels_reflected": 36.1, "program's_estimate_of_the_k_sum's_error_in_the_conductance_percent": 0.5}, "PBEsol": {"specific_resistance_fOhm_m2": 0.291, "conductance_per_fOhm_m2": 1.232, "perfect_crystal's_ballistic_conductance_per_fOhm_m2": 1.92, "percent_of_channels_reflected": 35.8, "program's_estimate_of_the_k_sum's_error_in_the_conductance_percent": 0.5}, "LAK": {"specific_resistance_fOhm_m2": 0.305, "conductance_per_fOhm_m2": 1.189, "perfect_crystal's_ballistic_conductance_per_fOhm_m2": 1.87, "percent_of_channels_reflected": 36.3, "program's_estimate_of_the_k_sum's_error_in_the_conductance_percent": 0.5}, "PBEsol+SOC": {"specific_resistance_fOhm_m2": 0.348, "conductance_per_fOhm_m2": 1.116, "perfect_crystal's_ballistic_conductance_per_fOhm_m2": 1.82, "percent_of_channels_reflected": 38.8, "change_in_the_resistance_on_every_other_k_point_percent": -4.4}}, "range_across_methods_as_percent_of_their_mean": 18.4, "what_it_adds_to_a_via_of_10_by_10_nm_in_r²SCAN_ohm": 2.98}, "adhesion": {"Ru | upper Ir": {"work_of_adhesion_J_m2": {"r²SCAN": 5.53, "PBEsol": 5.88, "RPBE": 4.64}, "work_functions_of_the_parted_faces_in_r²SCAN_eV": {"lower half": 5.03, "upper half": 5.57}}}, "other_low_forms": [{"upper_lead's_orientation": "turned by 180° about the normal from the given form's", "r²SCAN_energy_over_the_given_form_J_m2": 0.018, "r²SCAN_specific_resistance_fOhm_m2": 0.283}], "with_copper_for_comparison": {"Cu(111) | 2 atomic planes of Ru(0001) | Cu(111)": {"specific_resistance_fOhm_m2": {"r²SCAN": 0.474, "PBEsol": 0.491, "LAK": 0.463}, "work_of_adhesion_J_m2": {"r²SCAN": 3.32, "PBEsol": 3.57, "RPBE": 2.56}}}, "bonds_and_charges_in_r²SCAN": {"lower Ir | Ru": {"spacing_of_the_two_first_layers_A": 2.17, "their_ranges_of_heights_A": [0.0, 0.0], "pairs_of_the_two_materials": {"Ir-Ru": {"shortest_A": 2.68, "within_3.43_A": {"per_nm2": 47.0, "mean_A": 2.68}}}, "atoms_at_the_interface": {"lower Ir": {"Ir": {"atoms": 4, "mean_bader_charge_e": -0.11}}, "Ru": {"Ru": {"atoms": 4, "mean_bader_charge_e": 0.12}}}}, "Ru | upper Ir": {"spacing_of_the_two_first_layers_A": 2.17, "their_ranges_of_heights_A": [0.0, 0.0], "pairs_of_the_two_materials": {"Ru-Ir": {"shortest_A": 2.68, "within_3.43_A": {"per_nm2": 47.0, "mean_A": 2.68}}}, "atoms_at_the_interface": {"Ru": {"Ru": {"atoms": 4, "mean_bader_charge_e": 0.12}}, "upper Ir": {"Ir": {"atoms": 4, "mean_bader_charge_e": -0.11}}}}, "the leads' deeper relaxed planes": {"lower Ir": {"Ir": {"atoms": 8, "mean_bader_charge_e": -0.01}}, "upper Ir": {"Ir": {"atoms": 8, "mean_bader_charge_e": -0.01}}}, "net_bader_charge_e_per_nm2": {"lower Ir": -1.9, "Ru": 3.9, "upper Ir": -1.9}}, "structure": {"about": "The relaxed slab. Its first 8 atoms and its next 8 are perfect crystal, which the lower and the upper lead continue.", "cell_A": [[5.428, 0.0, 0.0], [-2.714, 4.7008, 0.0], [0.0, 0.0, 38.0]], "atoms_A": [["Ir", 0.0, 3.134, 8.722], ["Ir", 1.357, 0.783, 8.722], ["Ir", 2.714, 3.134, 8.722], ["Ir", 4.071, 0.783, 8.722], ["Ir", -1.357, 3.917, 6.5], ["Ir", 0.0, 1.567, 6.5], ["Ir", 1.357, 3.917, 6.5], ["Ir", 2.714, 1.567, 6.5], ["Ir", 4.068, 2.344, 28.522], ["Ir", 2.711, 4.694, 28.522], ["Ir", 1.354, 2.344, 28.522], ["Ir", -0.003, 4.694, 28.522], ["Ir", -0.003, 1.56, 30.744], ["Ir", -1.36, 3.911, 30.744], ["Ir", 2.711, 1.56, 30.744], ["Ir", 1.354, 3.911, 30.744], ["Ir", 4.07, 0.781, 15.404], ["Ir", 2.713, 3.132, 15.404], ["Ir", 1.356, 0.781, 15.404], ["Ir", -0.001, 3.132, 15.404], ["Ir", 2.714, 1.566, 13.148], ["Ir", 1.357, 3.916, 13.148], ["Ir", 0.0, 1.566, 13.148], ["Ir", -1.357, 3.916, 13.148], ["Ir", 1.358, 2.35, 10.922], ["Ir", 2.715, 0.0, 10.922], ["Ir", -1.356, 2.35, 10.922], ["Ir", 0.001, 0.0, 10.922], ["Ru", -0.002, -0.003, 17.578], ["Ru", 2.712, -0.003, 17.578], ["Ru", 1.355, 2.348, 17.578], ["Ru", -1.359, 2.348, 17.578], ["Ru", 1.355, 0.779, 19.666], ["Ru", 4.069, 0.779, 19.666], ["Ru", 2.712, 3.13, 19.666], ["Ru", -0.002, 3.13, 19.666], ["Ir", 2.711, -0.005, 21.84], ["Ir", 1.354, 2.346, 21.84], ["Ir", 5.425, -0.005, 21.84], ["Ir", 4.068, 2.346, 21.84], ["Ir", 1.354, 3.911, 24.096], ["Ir", 2.711, 1.561, 24.096], ["Ir", -1.36, 3.911, 24.096], ["Ir", -0.003, 1.561, 24.096], ["Ir", 2.71, 3.128, 26.322], ["Ir", 4.067, 0.777, 26.322], ["Ir", -0.004, 3.128, 26.322], ["Ir", 1.353, 0.777, 26.322]]}, "run_times": ["r²SCAN relaxation of a bulk crystal, in our DFT code, 2 runs (1 to 2 atoms): 6 to 9 s each on 8 vCPUs (AMD EPYC).", "r²SCAN relaxation of the bulk crystals on their common plane lattice, in our DFT code (1 atoms): 34 s on 8 vCPUs (AMD EPYC).", "search for the stack's forms with the learned potentials PET-MAD-XS and PET-MAD, 2 runs (48 atoms): 196 to 201 s each on 16 vCPUs (AMD EPYC).", "r²SCAN relaxation of the stack, in our DFT code, 6 runs (48 atoms): 78 to 759 s each on 16 vCPUs (AMD EPYC, Intel Xeon).", "r²SCAN single point, in our DFT code, 4 runs (20 to 48 atoms): 548 to 1,008 s each on 16 vCPUs (AMD EPYC, Intel Xeon).", "r²SCAN relaxation of one of the parted halves, in our DFT code, 2 runs (20 to 28 atoms): 40 to 70 s each on 16 vCPUs (AMD EPYC, Intel Xeon).", "PBEsol relaxation of a bulk crystal, in our DFT code (1 atoms): 5 s on 8 vCPUs (AMD EPYC).", "PBEsol single point, in our DFT code, 3 runs (20 to 48 atoms): 126 to 762 s each on 16 vCPUs (AMD EPYC, Intel Xeon).", "RPBE relaxation of a bulk crystal, in our DFT code (1 atoms): 5 s on 8 vCPUs (AMD EPYC).", "RPBE single point, in our DFT code, 3 runs (20 to 48 atoms): 375 to 1,168 s each on 16 vCPUs (Intel Xeon).", "r²SCAN transmission in our DFT code, 4 runs (88 atoms): 375 to 2,626 s each on 32 vCPUs (AMD EPYC, AMD EPYC 9755, Intel Xeon).", "PBEsol transmission in our DFT code, 2 runs (88 atoms): 1,041 to 1,248 s each on 32 vCPUs (AMD EPYC, Intel Xeon).", "LAK transmission in our DFT code, 2 runs (88 atoms): 604 to 1,712 s each on 32 vCPUs (AMD EPYC 9755, Intel Xeon).", "PBEsol+SOC transmission in our DFT code (88 atoms): 129 s on one H100."]}